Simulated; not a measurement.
{"material": "amorphous SiO₂/largely crystalline HfO₂ with an oxide layer of 75% C and 25% Ag", "family": "dipole layers between amorphous silica and largely crystalline hafnia", "design": {"dopant": "C", "codopant": "Ag", "share": 25}, "added_cations_1e14_per_cm2": {"Ag": 1.81, "C": 5.44}, "method": "Learned potentials made this structure. NEP89 quenched the two films, and PET-MAD relaxed them, and then, with every mass set to 25 u, melted the middle of the stack at 5000 K, held it at 3200 K for 4.5 ps, cooled it to 1400 K in 9 ps and then to 100 K, and relaxed it. r²SCAN at 500 eV (PAW, Γ point, dipole correction) then relaxed it for up to 12 steps, towards 0.12 eV/Å. Atoms tagged 0 stayed where the potentials put them, and those tagged 2 moved as one body. The undoped stacks' and crystalline oxides' values were calculated beforehand in the DFT code, with the same PAW files. A threshold shift is the vacuum step of a blank, which is the same stack with a layer of HfO₂, less this stack's. In trials with C alone, no chain of bonds joined the silica to the hafnia in 12 of 16 cells. The shift of such a cell is that of two separate faces with the oxide between them, and not of a bonded gate stack. About half of the carbon was free CO₂.", "check_against_measurements": "This method missed its check: for six elements, differences between mean shifts were 0.32 V off, where 0.25 was allowed and predicting no change gives 0.44. That supports a large change's direction, and not its size. The other quantities are unchecked. No measured shift was compared for Ag. No measured shift was compared for C.", "limits": "There is no silicon channel, gate metal or fixed charge, and the layer was put at the interface by hand. The potentials have no explicit long-range electrostatics. PET-MAD's energies favour large dipoles more than r²SCAN's do, so it probably exaggerates differences between layers. The slab's free faces can set its gap. The melt's height is fixed by an assumed volume for each oxide, which the added thickness mostly repeats.", "note": "This is one small glass. Its step scatters from glass to glass by 0.6 to 1.2 V, depending on the layer, so only the mean of many is a prediction. A state's shares are as the DFT code divides it among the atoms, and another division would give other shares.", "zero_of_the_shifts": "The blank only adds HfO₂ to HfO₂, which should shift nothing, yet its vacuum step lies 0.26 ± 0.05 V from that of the stack with no layer, for an unknown cause. So the zero of these shifts is unsure by about that much, and those from the blank were mostly more negative than the measured ones.", "threshold_shift_of_all_cells_V": {"mean": -0.97, "standard_error": 0.121, "cells": 117, "mean_from_the_stack_with_no_layer": -0.696}, "r2SCAN": {"vacuum_step_hafnia_less_silica_eV": 1.603, "slab_gap_eV": 1.845, "highest_filled_state_shares": {"O": 0.54, "Si": 0.0, "Hf": 0.02, "C": 0.01, "Ag": 0.43}, "lowest_empty_state_shares": {"O": 0.63, "Si": 0.24, "Hf": 0.0, "C": 0.02, "Ag": 0.12}, "threshold_shift_V": -2.487, "largest_force_left_eV_per_angstrom": 2.41, "dopants": {"Ag": {"effective_coordination_number": 3.12, "oxygen_bond_angstrom": 2.296, "share_of_its_oxygens_on_Si": 0.33, "share_of_its_oxygens_on_Hf": 0.33}, "C": {"effective_coordination_number": 2.16, "oxygen_bond_angstrom": 1.186, "share_of_its_oxygens_on_Si": 0.0, "share_of_its_oxygens_on_Hf": 0.38}}, "Si_O_Si_bridges": 48, "oxygens_on_one_Si": 0, "O_O_bonds": 0}, "structure_from_the_learned_potentials": {"cell_angstrom": [10.5, 10.5, 30.0], "elements": "O Si O O O O Si O O O Si O O Si O O Si Si Si O O Si O O O Si Si O Si O O O Si O O Si Si O O Si O Si O Si O O O O Si Si O O Si O O Si O O Si O O O O O O O Si O O O Si O O O Hf O O O O O Hf O O Hf O O Hf O O O Hf O O O Hf O O O Hf O Hf O O O O O O O O O O O Hf O O Hf Hf Hf O O Hf O O Hf Hf Hf Hf Hf Hf Hf O O O Hf Hf Hf O O O O O O Hf O O O O O C Ag C O O O O O O O C O C Ag C C O", "tags": "010010001011001101110100101100110100100110001000000100100001011101101111112212221112112212212112212111222112122222112122222121222111111121111212111111111111111111111", "positions_angstrom": [[7.891, 5.193, 6.429], [9.338, 1.786, 10.499], [6.822, 0.282, 8.159], [1.609, 0.13, 8.109], [1.863, 1.568, 10.402], [0.536, 1.276, 5.988], [8.693, 3.921, 7.093], [8.406, 7.182, 8.13], [3.506, 9.001, 12.096], [0.491, 7.145, 8.023], [8.844, 4.681, 10.199], [7.811, 1.705, 9.982], [2.058, 3.404, 5.479], [9.74, 7.282, 9.069], [9.697, 6.091, 10.219], [7.053, 8.9, 10.039], [4.563, 2.6, 8.368], [2.37, 7.992, 11.502], [3.252, 5.104, 11.564], [7.321, 5.023, 10.696], [5.439, 8.671, 7.862], [9.96, 9.34, 11.3], [3.94, 5.146, 5.34], [1.858, 6.798, 5.75], [3.038, 5.231, 9.964], [4.308, 0.776, 6.039], [6.044, 5.964, 11.0], [0.907, 8.7, 11.8], [6.03, 9.64, 9.013], [7.02, 7.79, 5.956], [6.016, 9.766, 12.299], [10.053, 5.02, 17.035], [7.302, 1.797, 8.425], [9.836, 8.733, 9.796], [4.41, 7.724, 5.594], [0.564, 7.515, 6.426], [7.09, 8.702, 11.648], [9.622, 7.086, 5.798], [4.414, 2.258, 5.29], [3.165, 2.229, 11.118], [9.807, 0.49, 11.413], [1.221, 1.483, 8.912], [6.127, 2.892, 8.465], [3.434, 6.524, 6.076], [4.884, 5.187, 11.877], [3.928, 3.719, 7.413], [5.436, 10.142, 5.682], [4.317, 1.161, 7.631], [8.194, 6.815, 6.55], [3.628, 3.622, 5.824], [8.135, 2.38, 7.141], [9.657, 3.508, 15.329], [0.884, 2.815, 6.408], [3.536, 6.479, 7.686], [10.136, 1.54, 9.125], [1.424, 10.497, 6.488], [8.848, 4.271, 8.654], [2.868, 0.084, 5.751], [5.616, 8.594, 6.245], [9.473, 3.368, 11.01], [0.703, 9.109, 6.169], [6.545, 7.188, 11.98], [2.802, 3.587, 11.976], [4.829, 10.162, 9.998], [10.112, 3.799, 6.32], [4.092, 2.664, 9.891], [3.654, 6.564, 9.256], [1.507, 2.741, 7.924], [5.24, 6.578, 9.726], [8.637, 8.826, 12.14], [4.564, 10.142, 11.608], [2.791, 7.791, 9.93], [4.837, 9.063, 19.027], [6.615, 8.71, 20.796], [10.11, 0.668, 23.18], [8.363, 10.052, 22.893], [6.62, 3.461, 20.908], [6.611, 9.73, 24.705], [8.362, 7.328, 22.701], [8.358, 2.078, 22.694], [10.09, 4.935, 19.418], [3.112, 3.45, 20.731], [1.388, 9.022, 19.022], [4.86, 8.582, 24.282], [6.158, 8.472, 15.374], [8.367, 9.021, 18.987], [1.359, 8.584, 24.286], [1.359, 4.805, 22.896], [4.957, 3.776, 19.052], [4.86, 10.053, 22.891], [8.359, 3.329, 24.28], [4.924, 6.232, 19.073], [8.36, 4.803, 22.894], [10.092, 6.188, 21.038], [8.353, 2.347, 20.545], [3.111, 2.037, 24.65], [3.114, 7.288, 24.658], [10.078, 3.461, 20.845], [6.61, 5.917, 23.185], [3.152, 0.927, 21.031], [10.124, 10.188, 19.405], [4.838, 1.042, 18.962], [4.858, 4.804, 22.895], [6.607, 7.289, 24.653], [6.609, 2.037, 24.648], [3.111, 6.195, 20.988], [0.935, 6.239, 14.846], [4.856, 7.329, 22.698], [3.107, 8.724, 20.856], [4.858, 2.078, 22.694], [10.106, 2.036, 24.653], [1.359, 10.054, 22.893], [3.109, 0.668, 23.179], [1.356, 7.331, 22.704], [10.114, 8.716, 20.805], [6.628, 10.169, 19.39], [8.361, 8.581, 24.284], [3.071, 4.937, 19.263], [3.108, 9.73, 24.706], [1.356, 2.081, 22.696], [4.858, 3.329, 24.28], [10.112, 9.728, 24.709], [10.107, 7.286, 24.662], [1.37, 7.578, 20.549], [10.109, 5.919, 23.188], [1.348, 2.368, 20.539], [1.358, 3.331, 24.282], [6.612, 0.666, 23.178], [3.108, 5.919, 23.187], [8.367, 7.603, 20.544], [10.107, 0.925, 21.021], [1.314, 6.228, 19.089], [6.569, 0.914, 20.998], [6.618, 4.943, 19.497], [4.844, 7.584, 20.541], [4.862, 2.361, 20.562], [6.609, 4.477, 24.708], [6.611, 6.199, 21.073], [8.32, 3.768, 19.025], [8.32, 6.232, 19.088], [1.38, 0.974, 19.089], [10.109, 4.476, 24.71], [3.091, 10.17, 19.45], [3.108, 4.477, 24.71], [9.176, 9.3, 15.183], [1.279, 3.764, 19.043], [3.102, 4.735, 17.203], [1.758, 8.339, 15.373], [9.86, 4.259, 16.177], [5.19, 6.256, 14.023], [6.349, 9.31, 16.136], [1.385, 0.831, 14.465], [3.151, 0.521, 15.939], [2.54, 6.472, 12.185], [4.701, 4.066, 15.793], [3.936, 1.099, 12.014], [8.356, 0.97, 19.075], [6.562, 10.176, 16.886], [2.268, 0.678, 15.197], [3.893, 6.147, 15.703], [1.379, 7.27, 15.125], [4.751, 2.362, 17.15], [9.703, 9.83, 16.059], [3.919, 4.986, 16.224], [10.228, 10.369, 16.946]]}, "structure_after_r2SCAN": {"cell_angstrom": [10.5, 10.5, 30.0], "elements": "O Si O O O O Si O O O Si O O Si O O Si Si Si O O Si O O O Si Si O Si O O O Si O O Si Si O O Si O Si O Si O O O O Si Si O O Si O O Si O O Si O O O O O O O Si O O O Si O O O Hf O O O O O Hf O O Hf O O Hf O O O Hf O O O Hf O O O Hf O Hf O O O O O O O O O O O Hf O O Hf Hf Hf O O Hf O O Hf Hf Hf Hf Hf Hf Hf O O O Hf Hf Hf O O O O O O Hf O O O O O C Ag C O O O O O O O C O C Ag C C O", "tags": "010010001011001101110100101100110100100110001000000100100001011101101111112212221112112212212112212111222112122222112122222121222111111121111212111111111111111111111", "positions_angstrom": [[7.891, 5.193, 6.429], [9.338, 1.804, 10.496], [6.822, 0.282, 8.159], [1.609, 0.13, 8.109], [1.859, 1.582, 10.395], [0.536, 1.276, 5.988], [8.693, 3.921, 7.093], [8.406, 7.182, 8.13], [3.512, 9.004, 12.024], [0.491, 7.145, 8.023], [8.826, 4.698, 10.205], [7.815, 1.717, 9.972], [2.058, 3.404, 5.479], [9.74, 7.282, 9.069], [9.701, 6.094, 10.206], [7.062, 8.91, 10.026], [4.563, 2.6, 8.368], [2.355, 7.985, 11.496], [3.262, 5.109, 11.584], [7.311, 5.064, 10.698], [5.439, 8.671, 7.862], [9.96, 9.353, 11.282], [3.94, 5.146, 5.34], [1.858, 6.798, 5.75], [3.052, 5.213, 9.967], [4.308, 0.776, 6.039], [6.017, 5.983, 11.049], [0.911, 8.736, 11.754], [6.03, 9.64, 9.013], [7.02, 7.79, 5.956], [6.018, 9.801, 12.269], [9.078, 6.891, 16.582], [7.302, 1.797, 8.425], [9.821, 8.739, 9.776], [4.41, 7.724, 5.594], [0.564, 7.515, 6.426], [7.094, 8.734, 11.642], [9.622, 7.086, 5.798], [4.414, 2.258, 5.29], [3.159, 2.242, 11.121], [9.807, 0.501, 11.386], [1.221, 1.483, 8.912], [6.127, 2.892, 8.465], [3.434, 6.524, 6.076], [4.877, 5.189, 11.896], [3.928, 3.719, 7.413], [5.436, 10.142, 5.682], [4.317, 1.161, 7.631], [8.194, 6.815, 6.55], [3.628, 3.622, 5.824], [8.135, 2.38, 7.141], [9.01, 4.835, 15.482], [0.884, 2.815, 6.408], [3.536, 6.479, 7.686], [10.134, 1.559, 9.114], [1.424, 10.497, 6.488], [8.848, 4.271, 8.654], [2.868, 0.084, 5.751], [5.616, 8.594, 6.245], [9.459, 3.384, 11.002], [0.703, 9.109, 6.169], [6.527, 7.234, 11.99], [2.8, 3.59, 11.974], [4.832, 10.179, 9.979], [10.112, 3.799, 6.32], [4.084, 2.659, 9.88], [3.643, 6.554, 9.27], [1.507, 2.741, 7.924], [5.224, 6.594, 9.754], [8.638, 8.85, 12.123], [4.561, 10.162, 11.595], [2.754, 7.774, 9.911], [3.916, 11.15, 18.619], [5.673, 10.826, 20.431], [9.167, 2.799, 22.781], [7.42, 12.183, 22.494], [5.674, 5.585, 20.499], [5.668, 11.861, 24.306], [7.418, 9.459, 22.302], [7.415, 4.21, 22.295], [9.153, 7.035, 19.04], [2.168, 5.577, 20.33], [0.426, 11.108, 18.622], [3.916, 10.713, 23.883], [4.696, 10.456, 15.3], [7.411, 11.099, 18.595], [0.416, 10.715, 23.887], [0.416, 6.936, 22.497], [3.998, 5.881, 18.65], [3.916, 12.184, 22.492], [7.416, 5.46, 23.881], [3.989, 8.338, 18.672], [7.417, 6.934, 22.495], [9.157, 8.309, 20.633], [7.414, 4.45, 20.152], [2.168, 4.168, 24.25], [2.171, 9.419, 24.259], [9.147, 5.579, 20.445], [5.667, 8.048, 22.786], [2.197, 3.045, 20.6], [9.177, 12.282, 19.032], [3.914, 3.131, 18.588], [3.914, 6.936, 22.496], [5.663, 9.42, 24.254], [5.666, 4.168, 24.249], [2.167, 8.306, 20.564], [0.364, 7.478, 14.356], [3.913, 9.46, 22.299], [2.164, 10.833, 20.432], [3.914, 4.21, 22.295], [9.163, 4.167, 24.254], [0.416, 12.185, 22.494], [2.166, 2.799, 22.78], [0.413, 9.462, 22.304], [9.165, 10.83, 20.427], [5.693, 12.264, 19.025], [7.418, 10.712, 23.885], [2.141, 7.038, 18.862], [2.165, 11.861, 24.307], [0.413, 4.212, 22.297], [3.915, 5.46, 23.881], [9.168, 11.859, 24.31], [9.164, 9.417, 24.263], [0.424, 9.678, 20.146], [9.166, 8.05, 22.789], [0.412, 4.462, 20.132], [0.415, 5.463, 23.883], [5.668, 2.797, 22.779], [2.165, 8.051, 22.788], [7.422, 9.701, 20.155], [9.169, 3.056, 20.62], [0.368, 8.319, 18.669], [5.633, 3.047, 20.604], [5.68, 7.046, 19.1], [3.906, 9.691, 20.142], [3.913, 4.476, 20.178], [5.666, 6.609, 24.308], [5.677, 8.318, 20.658], [7.384, 5.852, 18.62], [7.401, 8.324, 18.685], [0.415, 3.068, 18.664], [9.166, 6.608, 24.311], [2.142, 12.258, 19.016], [2.164, 6.609, 24.31], [7.808, 10.571, 15.306], [0.353, 5.85, 18.615], [2.222, 6.905, 16.722], [0.407, 9.68, 15.227], [9.052, 5.843, 16.051], [4.883, 7.428, 13.869], [5.11, 11.329, 15.921], [0.706, 2.267, 14.723], [2.106, 1.862, 16.525], [2.512, 6.47, 12.154], [3.743, 5.958, 15.372], [3.937, 1.113, 11.996], [7.42, 3.061, 18.686], [5.564, 12.242, 16.495], [1.386, 2.065, 15.634], [3.115, 8.042, 15.052], [0.421, 8.565, 14.823], [3.828, 4.36, 16.792], [8.443, 11.299, 15.948], [3.016, 6.975, 15.739], [9.104, 12.063, 16.54]]}, "run_times": ["melt and quench of 2 cells with the learned potential PET-MAD, 64 runs (165 atoms): 2,186 to 5,695 s each on 4 vCPUs (AMD EPYC, Intel Xeon).", "r²SCAN relaxation, 126 runs (165 atoms): 220 to 1,682 s each on 16 vCPUs (AMD EPYC, Intel Xeon).", "HSE06 single point, 4 runs (165 atoms): 579 to 944 s each on 16 vCPUs (AMD EPYC, Intel Xeon)."]}